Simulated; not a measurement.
{"formula": "Rb3BrCl2", "space_group": "Immm", "property": "refractive index and optical absorption", "method": {"name": "r²SCAN+rVV10 by independent particles, moved to HSE06's gap, without excitons, local fields, phonons or spin–orbit coupling", "program": "dft", "known_error": "In our tests on 54 crystals with direct gaps over 1.2 eV, it missed the refractive index measured below the gap by 3% on average, while Abbe numbers were about a quarter too high, and absorption near the edge was often only half the measured."}, "notes": ["The onsets rest on HSE06's gap, which is too narrow in such halides, and leave out excitons, which lower a real edge and so take back part of that error. In our tests on five, that gap lay from 1.5 eV under the measured edge of absorption to 0.3 above it.", "The remaining notes are on the crystal's structure and ground state.", "The gap of a halide in r²SCAN+rVV10 is typically 25 to 35% too narrow, by our tests."], "caution": "Some of these results are doubtful; see the notes after them.", "values": {"refractive_index_at_long_wavelengths": 1.57, "electronic_permittivity": 2.45, "refractive_index_at_589_nm": 1.58, "birefringence_at_long_wavelengths": 0.001, "birefringence_at_589_nm": 0.001, "abbe_number": 45, "onset_of_direct_absorption_at_1_per_μm_eV": 5.9, "onset_above_band_gap_eV": 0.06, "onset_of_direct_absorption_at_10_per_μm_eV": 6.79, "direct_absorption_at_589_nm_per_μm": 0, "efficiency_of_an_ideal_solar_cell_0.5_μm_thick_by_direct_absorption_percent": 0.0}, "structure": {"cell": {"a": 4.695, "b": 6.66, "c": 14.104}, "sites": [["Rb", "2a", 0, 0, 0], ["Rb", "4i", 0, 0, 0.3257], ["Br", "2d", 0.5, 0, 0.5], ["Cl", "4j", 0.5, 0, 0.165]], "relaxed_in": "r²SCAN+rVV10", "starting_structure": "a calculated one from the Alexandria database"}, "ground_state": {"method": "r²SCAN+rVV10", "program": "dft", "energy_above_hull_meV_per_atom": 9, "magnetic_order": "none"}, "notes_on_the_results": {"notes": ["Every transition is moved up by 0.72 eV, which makes the least direct gap 5.84 eV, as in HSE06. That is also its band gap.", "The transition across r²SCAN+rVV10's least direct gap, at Γ, is allowed: its Kane energy 2|p|²/m is 1.52 eV, as a mean over polarisations (4.5 along a, 0.00 along b and 0.00 along c). Another strong transition lies only 0.08 eV higher, and isn't counted.", "Some polarisation reaches 1 per μm at 5.86 eV, and at 5.97 eV all of them do, a spread of 0.11 eV. By axis, it is first reached at 5.86 eV along a, 5.90 eV along b and 5.97 eV along c.", "Up to 13 eV, the mean ε₂, smoothed by 0.1 eV, has peaks of 3.3 at 8.7 eV and 3.6 at 11.0 eV.", "Spin–orbit coupling, which is left out, narrows the least direct gap by 0.13 eV, and may move the onsets by as much."]}, "run_times": {"this_property": ["HSE06 single point with band energies (6 atoms, 32 k-points, bands at 4 k-points): 8 s on 16 vCPUs (AMD EPYC).", "r²SCAN+rVV10 single point with independent-particle optics (6 atoms, 72 k-points, 62 bands, k·p interpolation between the k-points): 31 s on 4 vCPUs (AMD EPYC).", "r²SCAN+rVV10 single point with independent-particle optics (6 atoms, 72 k-points, 1 k-point for the optics, 21 empty bands): 19 s on 4 vCPUs (AMD EPYC).", "Together these used 5.5 vCPU-minutes."]}}